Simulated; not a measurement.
{"step": "MoH2(EtCp)2* → MoH2(cyclo[C(CHCH3)CHCHCHCH])(EtCp)* + H*", "covered_by": "H*, 16 in the cell, or 9.1 a nm²", "abbreviations": {"EtCp": "ethylcyclopentadienyl, C7H9"}, "face": "Mo(110)", "about": "Part of a network of reactions for the thermal atomic layer deposition of Mo on itself. The slab was cut from the crystal at rev-vdW-DF2's lattice (a = 3.149 Å), and is 6.7 Å thick, with its lowest 50% of atoms held. In rev-vdW-DF2's tests of this slab with Cl, CO and an adatom, a finer k-mesh than the energies' moved an energy of adsorption by up to 0.03 eV (1.5%), a wider cell (where the site was the same) by 0.02 eV (0.8%), and more held layers by 0.02 eV (0.9%), where the percentages are of those energies' mean size. ", "method": "Plane-wave PAW DFT in our DFT code. rev-vdW-DF2 made the structures and vibrations, from starts that learned potentials proposed, and r²SCAN+rVV10, optB88-vdW and RPBE are single points on those structures. optB88-vdW is close kin to rev-vdW-DF2, so their agreement shows little. RPBE has no dispersion, so it binds large fragments too weakly, to the slab and to each other. A star marks what is adsorbed. Energies are electronic, with no zero-point energy unless they say so. PET-MAD ran with D3 dispersion. The slab is Mo100, with its lowest 50 atoms held, in a cell of 1.75 nm² by 27.5 Å, with a dipole correction. Its k-mesh is 2×2 shifted for structures and 3×3 for energies, which are extrapolated from a Gaussian smearing of 0.2 eV. Each energy had a search for lower electronic states. rev-vdW-DF2's also tested for a magnet, and the other methods have spin only where it found one. In a bond or a structure the slab's atoms are marked (s) and the layer's (l), and z is from the slab's highest atom under the layer alone. Atoms count as bonded within 1.22 times the sum of their covalent radii plus 0.1 Å, and hollows of different stacking aren't told apart. Wavenumbers are with the slab held still, so by the reduced mass the stretch of a bond to one of its atoms is too low, by up to about half where that atom is much the lighter. The layer is held still too, so the stretch of a heavy atom's bond to one of its light atoms can be several times too low. The layer's copies are spectators, and whatever the equation names is added to them. Every structure has that same count, which stay whole on the slab but are arranged anew, and its energy is taken against the layer alone, as its own search arranged it, which needn't be the lowest way. What is added can squeeze the spectators into the rest of a small cell, which can cost more than on a wide face at this coverage. Only a metal atom that is added, bare or in a complex, may bond to spectators, and not if one of its ligands is their like. Any other bond to one counts as another species, and so as another step. Whether such a layer would form, or last at a process's temperature, isn't tested here. Each reactant and product is at its lowest found, in a cell of its own with the whole layer. But MoH2(EtCp)2* was sought by landing the free molecule, so a lower form may lie behind a barrier. A path may pass through such a form, and the values still count from the given one.", "the_layer_alone_in_rev-vdW-DF2": {"copies_by_their_bonds": {"H to 3 Mo": 16}}, "search": "The learned potential PET-MAD began 18 scans and 40 guesses with the bonds half made, tried tops in 64 further arrangements of the spectators, and refined the lowest. DFT tried 2 of its lowest paths, and a lower one may exist. Moves between sites, of the spectators too, are taken to be faster than the step.", "known_errors": ["Against 15 barriers of small molecules on Ru, Rh, Ir and NiAl, derived from measurements (three are those of functionals that match molecular beams, one of them RPBE), the mean absolute error was 0.41 eV (46% of the mean size) in rev-vdW-DF2, 0.50 (55%) in r²SCAN+rVV10, 0.35 (39%) in optB88-vdW and 0.16 (18%) in RPBE. On average rev-vdW-DF2 put the 7 from the gas 0.56 eV (77%) too low, the 5 splittings on the surface 0.29 eV (31%) too low and the 3 recombinations 0.28 eV (22%) too high. In rev-vdW-DF2, 29 differences between them of over 0.2 eV (0.87 on average) were 58% off, and 86% had the right sign. So rev-vdW-DF2 missed our pass mark (0.2 eV and 25%, with differences under 50% off and 85% right in sign). RPBE met it. Trends between faces are barely tested. No measured case had a halogen, a precursor or a large ligand, or was on Mo or a silicide.", "In all 26 whole reactions that were checked against tabulated enthalpies (of metal halides, carbonyls and RuO₄), all four methods put the way from the gaseous precursor to the film too far uphill, by a mean 1.6 to 1.9 eV a molecule (47% to 57% of the mean size). Their spread doesn't show this error, and how it's shared among the steps is unknown.", "That check is of clean faces. Among spectators only two values were checked, water's binding among O on Ru and CO's barrier to burning among O on Rh (with 0.44 of a layer, against the measured 0.5), and the mean absolute error was 0.18 eV (20% of the mean size) in rev-vdW-DF2, 0.33 (37%) in r²SCAN+rVV10, 0.18 (21%) in optB88-vdW and 0.27 (30%) in RPBE. These are too few for a pass.", "A lower arrangement may exist. A fragment that is no step's reactant has seldom had such a start.", "Of 161 random states and tops on covered faces, a search twice as long from another seed found one lower by over 0.1 eV for 29 (18%), by 1.12 eV at most, and only a higher one for 25. It found one for 1 of the 2 that had none.", "In 14 random cases with no spin in the narrower cells, VASP's r²SCAN+rVV10 gave the saddles' heights over their two ends within 0.008 eV of this program's on average (1.0% of their mean size), and 0.04 eV at worst."], "outcome": "The top is a saddle that was converged on DFT's forces, with a negative curvature along its mode. DFT relaxations from its two sides gave the structures before and after it. Those could stop at 0.05 eV/Å, so either may be a shelf and no true minimum.", "top_above_the_reactants_eV": {"covered": {"rev-vdW-DF2": 0.64, "r²SCAN+rVV10": 0.65, "optB88-vdW": 0.71, "RPBE": 0.92, "range": "0.28 eV, 38% of their mean size (0.07 eV without RPBE)"}, "clean": {"rev-vdW-DF2": 0.3, "r²SCAN+rVV10": 0.3, "optB88-vdW": 0.35, "RPBE": 0.48}}, "top_above_the_free_molecule_eV": {"covered": {"rev-vdW-DF2": -3.75, "r²SCAN+rVV10": -4.21, "optB88-vdW": -3.52, "RPBE": -0.77, "range": "3.44 eV, 112% of their mean size (0.69 eV without RPBE)", "signs": "agree"}, "clean": {"rev-vdW-DF2": -4.47, "r²SCAN+rVV10": -4.93, "optB88-vdW": -4.24, "RPBE": -1.7}}, "rise_of_the_top_from_the_clean_face_eV": {"rev-vdW-DF2": 0.72, "r²SCAN+rVV10": 0.71, "optB88-vdW": 0.72, "RPBE": 0.92, "range": "0.21 eV, 27% of their mean size (0.01 eV without RPBE)", "signs": "agree"}, "entrance": "PET-MAD pressed the molecule through the layer onto the slab and lifted it off in several ways, and DFT relaxed only the highest point of the lowest one or two, with the height of its centre held and springs that keep its bonds from stretching far, which can raise it. A point whose layer then moved by over 0.8 Å is passed over, so the easiest way in may be lower. It lay 2.0 Å from the slab, and at -0.92 eV against the free molecule in rev-vdW-DF2. So no clear barrier over the gas was seen, but the potential may hide one further in.", "rates": {"about": "By transition-state theory, at kT/h over the highest in free energy of the top and the two sides, with no tunnelling, diffusion or count of equivalent paths. Where two fragments meet, a constant is per site, and is to be multiplied by both coverages. The adsorbate's atoms vibrate harmonically on a rigid slab, with imaginary modes and those under 50 cm⁻¹ raised to that, which understates the entropy of what is loosely bound. They leave out the layer's own vibrations and the entropy of its arrangements. The products apart have no energy here, so no rise to them is counted.", "°C": [200, 300, 400], "forward": {"rev-vdW-DF2_zero_point_change_to_the_top_eV": -0.16, "rev-vdW-DF2_prefactor_over_the_top_at_300_°C_per_s": "1.8e+12", "log10_rate_constant_per_s": {"rev-vdW-DF2": [7.1, 8.0, 8.7], "r²SCAN+rVV10": [7.0, 7.9, 8.6], "optB88-vdW": [6.3, 7.4, 8.2], "RPBE": [4.1, 5.5, 6.6], "range": [3.0, 2.5, 2.1], "range_without_RPBE": [0.8, 0.6, 0.5]}}, "from_the_gas": {"about": "Of an ideal gas that is trapped at every collision, and then either leaves or takes this step, on 15 sites a nm². It assumes a free way to where the path begins, which may be a ready hole in the layer, so the real chance may be orders of magnitude lower.", "collisions_per_site_and_s_at_10_Pa": [4800.0, 4400.0, 4000.0], "log10_chance_per_collision_if_the_way_in_is_free": {"rev-vdW-DF2": [0.0, 0.0, 0.0], "r²SCAN+rVV10": [0.0, 0.0, 0.0], "optB88-vdW": [0.0, 0.0, 0.0], "RPBE": [0.0, 0.0, 0.0], "range": [0.0, 0.0, 0.0], "range_without_RPBE": [0.0, 0.0, 0.0]}}}, "in_rev-vdW-DF2": {"apart": {"MoH2(EtCp)2*": "Mo to 4 Mo; C to 1 Mo (×2); C to 2 Mo (×2); C to 3 Mo; H to 1 Mo (×2)", "H*": "H to 3 Mo"}, "along_the_path": {"before": {"eV_against_the_top_on_the_structures_mesh": -0.62, "parting_C6–H8_Å": 1.1, "bonded": "Mo to 4 Mo; C to 1 Mo (×2); C to 2 Mo (×2); C to 3 Mo; H to 1 Mo (×2)"}, "top": {"eV_against_the_top_on_the_structures_mesh": 0.0, "parting_C6–H8_Å": 1.59, "bonded": "Mo to 4 Mo; H to 2 Mo; C to 1 Mo (×2); C to 2 Mo (×3); H to 1 Mo (×2)"}, "after": {"eV_against_the_top_on_the_structures_mesh": -0.85, "parting_C6–H8_Å": 2.67, "bonded": "Mo to 4 Mo; C to 2 Mo (×3); H to 3 Mo; C to 1 Mo (×3); H to 1 Mo (×2)"}}, "at_the_top": {"bonds_to_the_slab_Å": {"Mo1–Mo(s)": [2.72, 2.74, 2.87, 3.24], "H8–Mo(s)": [1.85, 2.12], "C9–Mo(s)": [2.22], "C10–Mo(s)": [2.41, 2.64], "C12–Mo(s)": [2.18], "C14–Mo(s)": [2.36, 2.45], "C16–Mo(s)": [2.39, 2.58], "H34–Mo(s)": [1.91], "H35–Mo(s)": [1.93]}, "own_bonds_Å": {"C2–C6": 1.52, "C6–C9": 1.46, "C9–C10": 1.45, "Mo1–C12": 2.4, "C10–C12": 1.49, "Mo1–H13": 2.06, "C12–C14": 1.5, "C9–C16": 1.47, "C14–C16": 1.51, "C18–C22": 1.53, "Mo1–C25": 2.31, "C22–C25": 1.5, "Mo1–C26": 2.32, "C25–C26": 1.44, "Mo1–C28": 2.38, "C26–C28": 1.43, "Mo1–C30": 2.37, "C28–C30": 1.42, "Mo1–C32": 2.32, "C25–C32": 1.44, "C30–C32": 1.42, "Mo1–H34": 1.81, "Mo1–H35": 1.87}, "bader_charge_e": -1.55, "bader_charges_e": {"Mo1": 0.86, "C2": 0.04, "C6": -0.07, "C9": -0.14, "C10": -0.25, "C12": -0.32, "C14": -0.28, "C16": -0.29, "C18": 0.03, "C22": 0.07, "C25": -0.12, "C26": -0.14, "C28": -0.13, "C30": -0.11, "C32": -0.15}, "work_function_eV": {"the_layer_alone": 4.84, "with_it": 3.75}, "wavenumbers_cm-1": "998i 49 51 71 75 87 99 111 124 167 170 186 205 223 246 255 269 277 290 298 317 335 356 413 419 440 478 491 567 575 576 591 601 624 688 738 747 763 787 800 804 805 821 840 860 884 886 891 914 929 946 967 980 1010 1014 1024 1034 1045 1051 1056 1066 1069 1115 1126 1168 1190 1213 1216 1220 1242 1247 1271 1298 1306 1342 1351 1364 1369 1379 1392 1401 1424 1425 1436 1440 1449 1453 1587 2645 2901 2903 2938 2940 2951 2955 2965 2989 2992 3004 3016 3022 3116 3124 3141 3144", "to_the_nearest_spectators_Å": ["H29–H(l) 2.23", "H27–H(l) 2.34", "H15–H(l) 2.44"], "structure_Å": "Mo1 0.00 0.00 2.18; C2 3.83 -5.86 3.30; H3 3.84 -6.96 3.36; H4 3.74 -5.47 4.33; H5 4.80 -5.54 2.89; C6 2.65 -5.38 2.48; H7 1.70 -5.70 2.94; H8 2.18 -6.45 1.41; C9 2.58 -3.96 2.16; C10 1.35 -3.21 2.00; H11 0.40 -3.62 2.38; C12 1.64 -1.76 2.16; H13 1.27 -1.32 3.14; C14 3.12 -1.61 1.96; H15 3.62 -0.87 2.60; C16 3.68 -3.01 1.90; H17 4.68 -3.22 2.31; C18 2.77 2.02 4.15; H19 3.00 1.64 3.14; H20 2.35 3.03 4.04; H21 3.71 2.11 4.70; C22 1.80 1.09 4.88; H23 2.26 0.09 5.01; H24 1.64 1.47 5.91; C25 0.45 0.93 4.24; C26 -0.27 1.91 3.48; H27 0.10 2.88 3.16; C28 -1.59 1.42 3.24; H29 -2.40 1.95 2.74; C30 -1.69 0.13 3.82; H31 -2.57 -0.52 3.78; C32 -0.45 -0.17 4.45; H33 -0.22 -1.08 5.00; H34 -0.94 -1.52 1.85; H35 1.61 0.72 1.57; Mo(s) -1.17 -1.16 -0.01; Mo(s) -1.95 1.38 0.00; Mo(s) 1.64 -1.09 0.08; Mo(s) 0.74 1.49 0.03; Mo(s) 0.70 -6.32 -0.11; Mo(s) 3.36 -6.28 0.00; Mo(s) 2.50 -3.74 -0.05; Mo(s) -0.23 -3.69 -0.05; Mo(s) 4.30 -1.12 -0.02; Mo(s) 5.21 -3.66 -0.08; H(l) -1.61 3.15 1.03; H(l) 1.10 3.18 1.07; H(l) 4.74 0.59 1.00"}}, "doubts": ["Some of these results are doubtful; see the notes after them."], "notes_on_the_results": {"doubts": ["MoH2(EtCp)2* has a ring that lies on the surface, and holds its Mo by only one carbon, so it's well on the way to splitting.", "MoH2(EtCp)2* on the clean face has a ring that lies on the slab, and holds its Mo by only one carbon, so it's well on the way to splitting.", "On PET-MAD 36 of 112 starts of MoH2(EtCp)2* on the clean face broke up, so it may split as it lands. Its state is only the lowest that stayed whole."]}, "run_times": ["a search for a fragment's layers with the learned potential PET-MAD (142 atoms): 2,122 s on 16 vCPUs (AMD EPYC).", "anneals by molecular dynamics, and relaxations with a learned potential, and not DFT (116 atoms): 119 s on one shared H100.", "relaxations with a learned potential, and not DFT (116 atoms): 2 s on one shared H100.", "rev-vdW-DF2 relaxation of a slab in our DFT code, 4 runs (116 atoms): 77 to 88 s each on 16 vCPUs (AMD EPYC).", "rev-vdW-DF2 single point on a slab in our DFT code, with a search for lower electronic states, 2 runs (116 atoms): 53 to 385 s each on 16 vCPUs (AMD EPYC).", "a search for a fragment's poses with the learned potential PET-MAD (135 atoms): 2,221 s on 16 vCPUs (Intel Xeon).", "a search for a step's saddles with the learned potential PET-MAD, 2 runs (135 to 151 atoms): 1,198 to 1,247 s each on 16 vCPUs (Intel Xeon).", "a search for a fragment's poses among spectators with the learned potential PET-MAD (151 atoms): 2,245 s on 16 vCPUs (Intel Xeon).", "rev-vdW-DF2 search for a saddle and its ends in our DFT code, with the learned potential PET-MAD choosing the steps (151 atoms): 2,113 s on 16 vCPUs (AMD EPYC).", "a run of our DFT code that needed more memory, 2 runs (116 to 151 atoms): 260 to 600 s each on 16 vCPUs (AMD EPYC).", "rev-vdW-DF2 single point on a slab in our DFT code, with a search for lower electronic states, 2 runs (116 to 151 atoms): 285 to 395 s each on 32 vCPUs (AMD EPYC).", "r²SCAN+rVV10 single point on a slab in our DFT code, with a search for lower electronic states, 2 runs (116 to 151 atoms): 352 to 371 s each on 16 vCPUs (AMD EPYC).", "optB88-vdW single point on a slab in our DFT code, with a search for lower electronic states, 2 runs (116 to 151 atoms): 93 to 450 s each on 16 vCPUs (AMD EPYC, Intel Xeon).", "RPBE single point on a slab in our DFT code, with a search for lower electronic states, 2 runs (116 to 151 atoms): 80 to 239 s each on 16 vCPUs (AMD EPYC, Intel Xeon).", "rev-vdW-DF2 force constants of an adsorbate by finite differences in our DFT code, 6 runs (151 atoms): 1,112 to 1,729 s each on 16 vCPUs (AMD EPYC)."]}